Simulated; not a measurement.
{"formula": "PuHCl", "space_group": "R-3m", "property": "refractive index and optical absorption", "method": {"name": "r²SCAN+rVV10 by independent particles, moved to HSE06's gap, without excitons, local fields, phonons or spin–orbit coupling", "program": "dft", "known_error": "We have no test on magnets, and in our tests on 54 other crystals with direct gaps over 1.2 eV, it missed the refractive index measured below the gap by 3% on average."}, "notes": ["Spin–orbit coupling, which is left out, splits a partly filled f shell, and may change the gap and this spectrum markedly.", "The onsets share the error of HSE06's gap. We have no test on such magnets, and in our tests on four magnetic dioxides of actinides HSE06 missed the measured gap by 0.3 eV on average.", "Coordinates of k are in the reciprocal axes of the conventional cell.", "The remaining notes are on the crystal's structure and ground state.", "A partly filled 5f shell has several states in r²SCAN, and a calculation can end in one that is up to 0.1 eV per atom above the lowest, with another gap and another ranking of the magnetic orders.", "r²SCAN puts the filled 5f levels of plutonium too high and the empty ones too low, so the real gap may be much wider than r²SCAN's.", "r²SCAN+rVV10 can choose the wrong magnetic order, or give one to a crystal that really has none."], "caution": "Some of these results are doubtful; see the notes after them.", "values": {"refractive_index_at_long_wavelengths": 2.72, "electronic_permittivity": 7.4, "refractive_index_at_589_nm": 2.34, "refractive_index_at_589_nm_by_polarisation": {"across c": 2.43, "along c": 2.54}, "birefringence_at_long_wavelengths": 0.631, "birefringence_at_589_nm": 0.104, "abbe_number": null, "onset_of_direct_absorption_at_1_per_μm_eV": 1.56, "onset_above_band_gap_eV": 0.5, "onset_of_direct_absorption_at_10_per_μm_eV": 1.61, "direct_absorption_at_589_nm_per_μm": 32, "efficiency_of_an_ideal_solar_cell_0.5_μm_thick_by_direct_absorption_percent": 18.6}, "structure": {"cell": {"a": 3.857, "c": 27.849}, "sites": [["Pu", "6c", 0, 0, 0.1144], ["H", "6c", 0, 0, 0.196], ["Cl", "6c", 0, 0, 0.3852]], "relaxed_in": "r²SCAN+rVV10", "starting_structure": "a calculated one, made by putting other elements into a structure from the Materials Project or the Crystallography Open Database and relaxing it with the learned potential PET-OMat"}, "ground_state": {"method": "r²SCAN+rVV10", "program": "dft", "energy_above_hull_meV_per_atom": 40, "magnetic_order": "antiferromagnetic"}, "notes_on_the_results": {"notes": ["Every transition is moved up by 1.15 eV, which makes the least direct gap 1.56 eV, as in HSE06. The band gap in HSE06 is 1.05 eV, and without phonons nothing is absorbed between the two.", "The transition across r²SCAN+rVV10's least direct gap, at a point near k = (0.33, 0.33, 0), is forbidden or nearly so: its Kane energy 2|p|²/m is under 0.01 eV. The first transition at that point whose mean Kane energy is 1 eV or more lies 2.55 eV higher. But absorption is strong just above that gap, so the transition across the least direct gap doesn't describe the edge.", "Some polarisation reaches 1 per μm at 1.56 eV, and at 1.77 eV all of them do, a spread of 0.22 eV. By axis, it is first reached at 1.56 eV across c and 1.77 eV along c.", "Up to 9 eV, the mean ε₂, smoothed by 0.1 eV, has peaks of 7.8 at 1.9 eV, 8.0 at 3.8 eV, 2.1 at 5.7 eV and 4.9 at 8.0 eV.", "Light of 589 nm lies above the direct gap, so the index there is the real part of a complex one, which we haven't tested and which can change fast with the wavelength. The mean index doesn't rise from 656 nm to 486, where it is 3.12 and 1.81, so it has no Abbe number.", "Sunlight (AM1.5G) offers 45.4 mA/cm² above the band gap of 1.05 eV, of which a film 500 nm thick on a mirror, with no reflection at its front, absorbs 26.9 by direct transitions. With only the radiative loss of a perfect absorber with that gap, a film's efficiency would be 18.6%. With so indirect a gap a real film also absorbs with a phonon's help, as silicon does, and could be far more efficient. That is as uncertain as the absorption near the edge.", "The shift exceeds the gap that it corrects, so the strength of the absorption near the edge is uncertain. Where that absorption is strong, the index is uncertain too, even at long wavelengths. In a magnet one shift for all transitions is crude, and those within an ion's own shell, which colour many such crystals, are missing. Local fields would lower the index and the absorption most for light polarised perpendicular to its layers. In our tests on four layered semiconductors, that index less the one within the layers was 0.2 to 0.6 too high, so a large birefringence may be half the real one, and a small one many times too small or of the wrong sign. With Pu, spin–orbit coupling could lower the edge by anything from almost nothing to about 1.2 eV, and no value from this spectrum is corrected for that. If p, d or f levels of Pu form a band edge, spin–orbit coupling mixes them, which can brighten a weak or forbidden transition, though not one that parity forbids, and can shrink the spread between polarisations. r²SCAN+rVV10 misplaces the f levels of Pu, so the transitions from or to them are unreliable.", "The remaining notes are on the crystal's structure and ground state.", "The ground state's moments on plutonium are the spins alone, without the orbital moments that spin–orbit coupling brings. The real moments on plutonium, and their order, may be quite different, or they may vanish."]}, "run_times": {"this_property": ["HSE06 single point with band energies (6 atoms, 64 k-points, bands at 3 k-points, spin-polarised): 66 s on 16 vCPUs (AMD EPYC).", "PBEsol+U single point, 2 runs (6 atoms, 25 k-points, spin-polarised): 6 to 7 s each on 4 vCPUs (Intel Xeon).", "PBEsol+U search for the lowest filling of the orbitals (6 atoms, 25 k-points, spin-polarised, light settings): 6 s on 4 vCPUs (Intel Xeon).", "HSE06 single point (6 atoms, 64 k-points, spin-polarised): 2.0 min on 16 vCPUs (Intel Xeon).", "r²SCAN+rVV10 single point with independent-particle optics, 2 runs (6 atoms, 432 k-points, spin-polarised): 1.8 min (1 k-point for the optics, 32 empty bands) and 16 min (48 empty bands, k·p interpolation between the k-points) on 4 vCPUs (Intel Xeon).", "Together these used 2.1 vCPU-hours."]}}